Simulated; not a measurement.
{"formula": "Na2MgZrTe4", "space_group": "P2/m", "property": "band gap", "method": {"name": "HSE06, without phonons or spin–orbit coupling, but for the values that name the coupling", "program": "dft", "known_error": "In our tests on 27 semiconductors to which it gave under 1 eV, HSE06 missed the measured gap by 0.2 eV on average."}, "notes": ["The change that spin–orbit coupling makes to the gap is from HSE06 made self-consistent with it.", "The gap with the coupling is the one to compare with measurement.", "In our tests on 16 gaps under 4 eV, HSE06 with the coupling was 0.2 eV narrower than measured on average, and it can be 1 eV narrower in an ionic crystal.", "The remaining notes are on the crystal's structure and ground state.", "The ground state's two gaps alone don't show whether spin–orbit coupling has inverted the bands."], "structure": {"cell": {"a": 7.351, "b": 4.21, "c": 7.773, "beta": 108.24}, "sites": [["Na", "1a", 0, 0, 0], ["Na", "1e", 0.5, 0.5, 0], ["Mg", "1f", 0, 0.5, 0.5], ["Zr", "1g", 0.5, 0, 0.5], ["Te", "2m", 0.2436, 0, 0.7202], ["Te", "2n", 0.2639, 0.5, 0.2742]], "relaxed_in": "r²SCAN+rVV10", "starting_structure": "a calculated one from the Alexandria database"}, "values": {"band_gap_eV": 0.67, "gap_type": "direct", "valence_top_at": "Γ", "conduction_bottom_at": "Γ", "least_direct_gap_eV": 0.67, "band_gap_with_spin_orbit_eV": 0.36, "least_direct_gap_with_spin_orbit_eV": 0.36}, "ground_state": {"method": "r²SCAN+rVV10", "program": "dft", "energy_above_hull_meV_per_atom": 12, "band_gap_eV": 0.36, "band_gap_with_spin_orbit_eV": 0.08, "magnetic_order": "none"}, "run_times": {"this_property": ["HSE06 single point with band energies, 3 runs (8 atoms): from 16 s (30 k-points, bands at 4 k-points) to 33 s (72 k-points, bands at 3 k-points) on 16 vCPUs, summing to 73 s.", "HSE06+SOC single point (8 atoms, 45 k-points): 2.1 min on 16 vCPUs (Intel Xeon).", "HSE06+SOC single point with band energies, 2 runs (8 atoms, 45 k-points, bands at 7 k-points): 3.7 to 5.0 min each on 16 vCPUs.", "Together these used 3.2 vCPU-hours."]}}